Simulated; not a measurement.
{"formula": "URhSn", "space_group": "P-62m", "property": "magnetic ground state among collinear orders", "method": {"name": "r²SCAN", "program": "dft", "known_error": "On compounds of Ce, Yb and the actinides in our tests, it told rightly whether a magnet has a net moment or is an antiferromagnet in 29 of 41, and gave moments to 30 of 43 that have no magnetic order."}, "notes": ["The moments are spins alone, and a site's is that within a sphere whose radius is about 0.4 of its atom's shortest bond.", "A label such as Rh1 counts that element's sites, in the structure's order.", "The values with spin–orbit coupling rest on a further run, with no atom moved and the spins started along c. All the others leave it out.", "A partly filled 5f shell has several states in r²SCAN, and a calculation can end in one that is up to 0.1 eV per atom above the lowest, with another gap and another ranking of the magnetic orders. In our tests, r²SCAN's volumes for metals with moments on uranium ran from 4% too small to 7% too large.", "The moments on uranium are the spins alone, without the orbital moment, which opposes the spin and is usually as large or larger. The real moments on uranium, and their order, may be quite different, and in many such metals they vanish.", "DFT can miss strong correlation in the 5f bands of uranium, so the real states at the Fermi level may be quite different.", "r²SCAN can give a metal moments that are too large, or that the real one lacks, and can choose the wrong order."], "caution": "Some of these results are doubtful; see the notes after them.", "values": {"magnetic_order": "antiferromagnetic", "kind_of_order_is_decided_in_this_method": false, "net_moment_μB_per_formula_unit": 0.0, "site_moments_μB": {"U": [2.31, -2.31, 2.24, -2.24], "Rh1": [0.08, -0.08]}, "with_spin_orbit": {"sizes_of_spin_moments_μB": {"U": 2.1}}, "without_it_on_the_same_k_points": {"sizes_of_spin_moments_μB": {"U": 2.29}}, "list_of_orders": [{"order": "the ground state's order (spins opposed in 2/3 of the U–U pairs at 3.85 Å, all at 4.06 Å, 2/3 at 5.33 Å and 2/3 at 7.39 Å)", "energy_meV_per_magnetic_atom": -3.0}, {"order": "spins opposed in 2/3 of the U–U pairs at 3.85 Å, all at 4.06 Å, none at 5.33 Å and 2/3 at 7.39 Å", "energy_meV_per_magnetic_atom": -0.1}, {"order": "parallel spins", "energy_meV_per_magnetic_atom": 0}, {"order": "spins opposed in 1/3 of the U–U pairs at 3.85 Å, none at 4.06 Å, 2/3 at 5.33 Å and 2/3 at 7.39 Å", "energy_meV_per_magnetic_atom": 12.4}]}, "structure": {"cell": {"a": 7.388, "c": 4.072}, "sites": [["U", "3f", 0.4153, 0, 0], ["Rh", "1a", 0, 0, 0], ["Rh", "2d", "1/3", "2/3", 0.5], ["Sn", "3g", 0.7487, 0, 0.5]], "relaxed_in": "r²SCAN", "starting_structure": "a calculated one from the Materials Project"}, "measured": ["The measured magnetic order is ferromagnetic, at low temperature (quoted by Lovesey and Khalyavin, arXiv:2609.14429, 2026).", "The measured ordered moment of its U atoms is 2.1 μB, by neutron scattering (quoted by Maurya et al., arXiv:2103.07511, 2021). In U the orbital moment opposes the spin and is often the larger, so the measured moment can't be compared with a calculated spin, and any nearness of the two is chance.", "A real order can be non-collinear, or repeat over a longer distance than any of the few arrangements that are calculated.", "An ordered moment that is measured by neutrons includes the orbital part, and in an antiferromagnet is lowered by zero-point fluctuations of the spins, while a calculated one is the spin within a sphere."], "ground_state": {"method": "r²SCAN", "program": "dft", "energy_above_hull_meV_per_atom": 0}, "notes_on_the_results": {"notes": ["By their coarse meshes of k-points, the list's energies can be several meV off.", "Learned potentials relaxed some other structures of this formula and put them higher, and DFT didn't calculate them, so one may still be lower.", "The magnetic order is undecided, since the lowest states are too close to rank with confidence. One of them has a net moment of 2.3 μB per formula unit, and the values are for another. Spins are opposed in 2/3 of the U–U pairs at 3.85 Å and in all at 4.07 Å.", "This is the lowest state found from ten collinear starts. The list's distances and energies, per U, are from rougher runs with fewer k-points, on the structure relaxed from parallel spins. With the two compared states relaxed and with the full k-points, this state lies 3.4 meV per U below parallel spins. The list leaves out further states, from +13.1 up.", "In its magnetic order, a distortion strains the crystal by up to 0.2%, which is averaged out in the structure that is given."]}}